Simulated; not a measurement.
{"material": "amorphous Mg₀.₈Ta₀.₂O₁.₃ on Si", "family": "amorphous insulators on silicon, germanium and other cubic channels", "design": {"channel": "Si", "host": "Mg", "guest": "Ta", "share": 0.2, "nitrogen": 0}, "what": "one periodic stack of amorphous Mg₀.₈Ta₀.₂O₁.₃ and Si(001), with two interfaces", "formula": "Mg48Ta12O94Si88", "method": "A stack is periodic, with two abrupt interfaces on Si(001), and has no native oxide, interlayer, hydrogen or fixed charge. The insulator has just enough extra anions to take the electrons of the faces' cut bonds. The insulator was melted and quenched between the faces by the learned potential PET-MAD, with every mass set to 25 u, under restraints that keep the channel whole, its back bonds free of anions, the anions apart and the film unpolarised. Then r²SCAN relaxed it for up to about eight steps at one k-point, with the channel's inner planes held, and lined up the two sides by the potentials at their atoms. The insulator's edges are medians over 6 cells of the glass alone, which PET-MAD quenched and r²SCAN relaxed. They are from PBE0 with 1/ε∞ of exact exchange, in one snapshot of PET-MAD's zero-point and 300 K vibrations. The channel's edges are HSE06's at r²SCAN's lattice, with the valence edge raised as spin–orbit coupling raises r²SCAN's. The code is our DFT code, but for the channel's lattice and spin–orbit shift and the glass's ε∞, which are VASP's.", "check_against_measurements": {"summary": "This method failed its check, against internal photoemission from one group on 12 channels and photoemission from seven groups on silicon. Between channels, a change in the insulator's conduction edge over the channel's valence edge was 0.68 eV off (root mean square), where 0.5 was allowed and predicting no change gives 0.70. A change of insulator was 0.69 eV off for electrons, against 0.64, and 0.87 for holes, against 0.92. Without silica, both were about twice as far off as predicting no change. Against internal photoemission, the conduction edges of insulators other than silica lay 0.5 eV too low on silicon, on average, and 0.5 eV too high on germanium. Barriers for holes were 0.7 eV too high on average, and Al₂O₃'s and HfO₂'s on silicon 0.9 to 2.3 eV too high. Nine of the alloy channels weren't compared, SiGe among them. The channel's gap, which the barrier for electrons subtracts, is unchecked, as are the density, the permittivity and the bonds.", "properties": {}}, "caveats": ["The potential feels no long-range field, and it sets where the ions near the interface end up, and so the interface's dipole. Melting eight pairs again in r²SCAN moved their mean barriers by up to 0.7 eV, and the standard errors leave that out.", "A stack has a gap if r²SCAN gives it over 0.3 eV at its one k-point. The others are averaged in, and the mean is unsound if they are the majority.", "By our own rule, a cell is partly crystallised if its cations' strongest Bragg peak is over half a perfect crystal's. Glassy ones have 0.15 to 0.4 of it, and some lie between.", "The hybrid's gaps of these glasses can miss those of real films by about 2 eV either way. Silica's is 9.9 eV against a measured 8.9 (Afanas'ev and Stesmans, 2000)."], "against_photoemission": "This very pair wasn't compared. In the check's MgO on Si, the insulator's conduction edge over the channel's valence edge is 0.80 eV below one group's measured value, and the barrier for holes is 0.31 eV above what follows from that group's gap of the insulator. This design may miss by another amount.", "this_stack": {"electron_barrier_ev": 1.46, "hole_barrier_ev": 3.561, "r2scan_gap_at_one_k_point_ev": 1.254}, "mean_of_all_stacks": {"electron_barrier_ev": 1.52, "hole_barrier_ev": 3.501, "percent_with_a_gap": 100.0}, "partly_crystallised": false, "strongest_bragg_peak_of_the_cations": 0.26, "mean_atom_of_the_channel_faces": {"bonds_to_insulator_anions": 2.0, "bonds_to_insulator_cations": 0.125, "bonds_along_the_face": 0.0, "share_with_under_four_bonds": 0.0}, "largest_force_left_ev_angstrom": 0.078, "quench_ps": 14.4, "structure_from_learned_potential": {"lattice_angstrom": [[10.88, 0.0, 0.0], [0.0, 10.88, 0.0], [0.0, 0.0, 31.681]], "sites_fractional": [["Si", 0.0216, 0.0109, 0.4278], ["Si", 0.2381, 0.2203, 0.4295], ["Si", 0.9893, 0.4818, 0.4284], ["Si", 0.2792, 0.7778, 0.4344], ["Si", 0.4818, 0.9904, 0.4237], ["Si", 0.7724, 0.2857, 0.4362], ["Si", 0.5248, 0.5124, 0.431], ["Si", 0.7177, 0.737, 0.424], ["Si", 0.1244, 0.3654, 0.3876], ["Si", 0.371, 0.1248, 0.382], ["Si", 0.1298, 0.868, 0.3876], ["Si", 0.3738, 0.6225, 0.3912], ["Si", 0.6328, 0.3772, 0.3866], ["Si", 0.8698, 0.1274, 0.3921], ["Si", 0.6152, 0.8744, 0.3811], ["Si", 0.8736, 0.6241, 0.3879], ["Si", 0.9968, 0.2449, 0.3446], ["Si", 0.2466, 0.9961, 0.3421], ["Si", 0.9988, 0.7484, 0.3447], ["Si", 0.2496, 0.4976, 0.3461], ["Si", 0.5029, 0.2533, 0.3437], ["Si", 0.7516, 0.0022, 0.3446], ["Si", 0.4915, 0.7431, 0.3424], ["Si", 0.7523, 0.5022, 0.3428], ["Si", 0.125, 0.125, 0.3005], ["Si", 0.375, 0.375, 0.3005], ["Si", 0.125, 0.625, 0.3005], ["Si", 0.375, 0.875, 0.3005], ["Si", 0.625, 0.125, 0.3005], ["Si", 0.875, 0.375, 0.3005], ["Si", 0.625, 0.625, 0.3005], ["Si", 0.875, 0.875, 0.3005], ["Si", 0.0, 0.0, 0.2576], ["Si", 0.25, 0.25, 0.2576], ["Si", 0.0, 0.5, 0.2576], ["Si", 0.25, 0.75, 0.2576], ["Si", 0.5, 0.0, 0.2576], ["Si", 0.75, 0.25, 0.2576], ["Si", 0.5, 0.5, 0.2576], ["Si", 0.75, 0.75, 0.2576], ["Si", 0.125, 0.375, 0.2146], ["Si", 0.375, 0.125, 0.2146], ["Si", 0.125, 0.875, 0.2146], ["Si", 0.375, 0.625, 0.2146], ["Si", 0.625, 0.375, 0.2146], ["Si", 0.875, 0.125, 0.2146], ["Si", 0.625, 0.875, 0.2146], ["Si", 0.875, 0.625, 0.2146], ["Si", 0.0, 0.25, 0.1717], ["Si", 0.25, 0.0, 0.1717], ["Si", 0.0, 0.75, 0.1717], ["Si", 0.25, 0.5, 0.1717], ["Si", 0.5, 0.25, 0.1717], ["Si", 0.75, 0.0, 0.1717], ["Si", 0.5, 0.75, 0.1717], ["Si", 0.75, 0.5, 0.1717], ["Si", 0.125, 0.125, 0.1288], ["Si", 0.375, 0.375, 0.1288], ["Si", 0.125, 0.625, 0.1288], ["Si", 0.375, 0.875, 0.1288], ["Si", 0.625, 0.125, 0.1288], ["Si", 0.875, 0.375, 0.1288], ["Si", 0.625, 0.625, 0.1288], ["Si", 0.875, 0.875, 0.1288], ["Si", 0.9955, 0.0043, 0.0845], ["Si", 0.2472, 0.2582, 0.0854], ["Si", 0.9926, 0.5058, 0.0849], ["Si", 0.2472, 0.7579, 0.0845], ["Si", 0.4934, 0.0032, 0.0848], ["Si", 0.7458, 0.2573, 0.0842], ["Si", 0.4938, 0.503, 0.0841], ["Si", 0.7483, 0.7536, 0.0844], ["Si", 0.1251, 0.3901, 0.0427], ["Si", 0.3684, 0.1333, 0.0415], ["Si", 0.1238, 0.886, 0.0399], ["Si", 0.368, 0.6315, 0.0409], ["Si", 0.62, 0.3835, 0.039], ["Si", 0.8729, 0.1344, 0.0411], ["Si", 0.6199, 0.8789, 0.042], ["Si", 0.8707, 0.631, 0.0387], ["Si", 0.0175, 0.2511, 0.0006], ["Si", 0.2226, 0.038, 0.9959], ["Si", 0.0136, 0.7468, 0.9973], ["Si", 0.2201, 0.5366, 0.9957], ["Si", 0.5115, 0.2365, 0.9974], ["Si", 0.7245, 0.0262, 0.0008], ["Si", 0.5133, 0.7351, 0.9986], ["Si", 0.7233, 0.5281, 0.9943], ["Mg", 0.7423, 0.3356, 0.5392], ["O", 0.5422, 0.0578, 0.4649], ["Ta", 0.6937, 0.1214, 0.6276], ["Ta", 0.5487, 0.5572, 0.7521], ["O", 0.7422, 0.0307, 0.8677], ["Mg", 0.5091, 0.3847, 0.6577], ["O", 0.9814, 0.3164, 0.9567], ["O", 0.7564, 0.6926, 0.5906], ["Mg", 0.0342, 0.6905, 0.6918], ["Mg", 0.2537, 0.7035, 0.7428], ["O", 0.7433, 0.8225, 0.465], ["Mg", 0.5922, 0.9204, 0.8553], ["O", 0.6648, 0.2114, 0.7446], ["Mg", 0.6572, 0.4167, 0.8992], ["Mg", 0.7859, 0.5866, 0.6952], ["O", 0.9218, 0.4403, 0.6988], ["O", 0.8372, 0.6422, 0.5085], ["O", 0.9916, 0.9613, 0.4775], ["Mg", 0.8271, 0.1494, 0.7693], ["O", 0.1515, 0.3205, 0.6958], ["O", 0.9567, 0.6083, 0.6293], ["O", 0.5154, 0.9909, 0.6952], ["O", 0.8569, 0.7589, 0.695], ["O", 0.631, 0.503, 0.5417], ["O", 0.0361, 0.0146, 0.5659], ["Mg", 0.656, 0.6627, 0.5089], ["Mg", 0.267, 0.2358, 0.8351], ["O", 0.5802, 0.4539, 0.8007], ["O", 0.9769, 0.7716, 0.5637], ["Mg", 0.087, 0.1438, 0.7771], ["O", 0.579, 0.223, 0.653], ["O", 0.1317, 0.111, 0.4461], ["O", 0.7043, 0.2644, 0.4815], ["O", 0.9613, 0.8212, 0.867], ["Ta", 0.2145, 0.3725, 0.6383], ["O", 0.4644, 0.7755, 0.9525], ["O", 0.4313, 0.2963, 0.8416], ["O", 0.9419, 0.0882, 0.8121], ["Mg", 0.7642, 0.7988, 0.7496], ["O", 0.0422, 0.3247, 0.6253], ["Mg", 0.3661, 0.756, 0.5323], ["Ta", 0.0506, 0.4134, 0.7432], ["O", 0.2429, 0.3411, 0.5794], ["O", 0.7604, 0.2605, 0.8162], ["O", 0.2322, 0.5432, 0.6387], ["O", 0.2449, 0.2539, 0.8966], ["O", 0.5636, 0.016, 0.609], ["Mg", 0.2955, 0.2301, 0.5339], ["Mg", 0.427, 0.0923, 0.6464], ["Mg", 0.8621, 0.0229, 0.5738], ["O", 0.6107, 0.7114, 0.7283], ["Ta", 0.466, 0.4537, 0.5471], ["O", 0.2298, 0.7945, 0.8851], ["Mg", 0.2919, 0.2383, 0.7269], ["O", 0.7189, 0.4906, 0.742], ["Mg", 0.7512, 0.3344, 0.7045], ["O", 0.2838, 0.0049, 0.9506], ["Mg", 0.5127, 0.2437, 0.4781], ["Mg", 0.9981, 0.214, 0.6792], ["Ta", 0.5753, 0.0576, 0.7452], ["O", 0.2684, 0.0024, 0.6421], ["Mg", 0.3677, 0.3894, 0.916], ["O", 0.7384, 0.2534, 0.9015], ["O", 0.0735, 0.5424, 0.4628], ["O", 0.5013, 0.5056, 0.8939], ["O", 0.9782, 0.3133, 0.8703], ["Mg", 0.8729, 0.9219, 0.9136], ["O", 0.4098, 0.6206, 0.7851], ["O", 0.8158, 0.18, 0.6698], ["O", 0.8074, 0.7116, 0.8013], ["O", 0.1786, 0.3119, 0.7787], ["O", 0.97, 0.8059, 0.9528], ["Mg", 0.0716, 0.465, 0.8446], ["O", 0.1171, 0.1435, 0.9822], ["Ta", 0.171, 0.9366, 0.69], ["Mg", 0.3539, 0.6938, 0.634], ["Mg", 0.3741, 0.8832, 0.9167], ["O", 0.5421, 0.7924, 0.5301], ["O", 0.7617, 0.1849, 0.578], ["O", 0.6181, 0.6336, 0.9812], ["O", 0.8711, 0.4292, 0.5691], ["O", 0.4362, 0.1629, 0.7592], ["O", 0.351, 0.2758, 0.6592], ["O", 0.1284, 0.5652, 0.7293], ["Mg", 0.1774, 0.5928, 0.5063], ["Ta", 0.8401, 0.6834, 0.8576], ["O", 0.3844, 0.8854, 0.4401], ["O", 0.4907, 0.017, 0.8968], ["O", 0.4674, 0.7686, 0.8627], ["O", 0.7132, 0.7639, 0.8867], ["Ta", 0.3156, 0.7179, 0.8399], ["O", 0.762, 0.4793, 0.9481], ["Mg", 0.5069, 0.8091, 0.6873], ["Mg", 0.4331, 0.4744, 0.8361], ["Mg", 0.0523, 0.3692, 0.5628], ["O", 0.1987, 0.0708, 0.8219], ["Mg", 0.1747, 0.9158, 0.597], ["O", 0.7575, 0.9282, 0.5405], ["O", 0.6176, 0.1305, 0.9862], ["O", 0.7579, 0.9846, 0.9537], ["Mg", 0.893, 0.4368, 0.6347], ["O", 0.8007, 0.9609, 0.6297], ["O", 0.2258, 0.0566, 0.7325], ["Ta", 0.8985, 0.6116, 0.5618], ["O", 0.7712, 0.5173, 0.861], ["O", 0.708, 0.4673, 0.6538], ["Mg", 0.907, 0.43, 0.9148], ["O", 0.8841, 0.3832, 0.4461], ["O", 0.1177, 0.6438, 0.9793], ["O", 0.2443, 0.7479, 0.483], ["O", 0.9628, 0.2376, 0.7412], ["O", 0.2726, 0.8179, 0.7949], ["Mg", 0.3692, 0.1373, 0.9164], ["O", 0.6225, 0.6274, 0.4457], ["O", 0.0856, 0.8181, 0.644], ["O", 0.2669, 0.7646, 0.5834], ["O", 0.967, 0.464, 0.7924], ["O", 0.4942, 0.4343, 0.473], ["O", 0.9873, 0.5832, 0.8843], ["Mg", 0.8792, 0.8306, 0.5084], ["O", 0.4734, 0.4809, 0.6058], ["Mg", 0.627, 0.5872, 0.6145], ["O", 0.1109, 0.818, 0.7281], ["O", 0.3484, 0.5654, 0.5287], ["O", 0.5326, 0.7361, 0.6311], ["O", 0.0804, 0.2362, 0.5215], ["Mg", 0.0538, 0.9796, 0.8476], ["O", 0.534, 0.9641, 0.7934], ["Mg", 0.564, 0.2729, 0.8012], ["O", 0.9761, 0.0743, 0.8955], ["Mg", 0.8593, 0.9775, 0.6891], ["Mg", 0.0801, 0.2148, 0.9157], ["Mg", 0.3226, 0.9963, 0.785], ["O", 0.3274, 0.7814, 0.691], ["O", 0.4694, 0.282, 0.5389], ["O", 0.2511, 0.5536, 0.8447], ["Mg", 0.627, 0.8468, 0.587], ["O", 0.0277, 0.034, 0.6823], ["O", 0.2587, 0.0475, 0.531], ["Mg", 0.0759, 0.7242, 0.9093], ["Mg", 0.6277, 0.9308, 0.4998], ["Mg", 0.1218, 0.6649, 0.6027], ["O", 0.4642, 0.2651, 0.9494], ["Ta", 0.1, 0.0706, 0.515], ["Mg", 0.6448, 0.0989, 0.9197], ["O", 0.4706, 0.4713, 0.7105], ["O", 0.2728, 0.4806, 0.9539], ["Ta", 0.8504, 0.1747, 0.8618], ["O", 0.3177, 0.247, 0.4714], ["Mg", 0.8914, 0.7873, 0.6283], ["Mg", 0.5596, 0.6725, 0.9104], ["O", 0.7514, 0.9835, 0.7406], ["O", 0.0738, 0.5504, 0.5544], ["Mg", 0.7781, 0.4457, 0.8023]]}, "structure_after_r2scan": {"lattice_angstrom": [[10.88, 0.0, 0.0], [0.0, 10.88, 0.0], [0.0, 0.0, 31.681]], "sites_fractional": [["Si", 0.0242, 0.0081, 0.4286], ["Si", 0.2403, 0.2172, 0.4297], ["Si", 0.9906, 0.4783, 0.4292], ["Si", 0.2815, 0.7739, 0.4352], ["Si", 0.4839, 0.9856, 0.4254], ["Si", 0.7752, 0.2826, 0.4362], ["Si", 0.5272, 0.5084, 0.4317], ["Si", 0.7202, 0.7331, 0.4243], ["Si", 0.126, 0.3637, 0.3882], ["Si", 0.3739, 0.1213, 0.383], ["Si", 0.1317, 0.8657, 0.3884], ["Si", 0.3752, 0.6194, 0.3921], ["Si", 0.6341, 0.3745, 0.387], ["Si", 0.8721, 0.1248, 0.3929], ["Si", 0.6171, 0.8718, 0.382], ["Si", 0.8762, 0.6221, 0.3886], ["Si", 0.9976, 0.2443, 0.3448], ["Si", 0.2471, 0.9953, 0.3424], ["Si", 0.9992, 0.7478, 0.3446], ["Si", 0.2496, 0.4968, 0.346], ["Si", 0.5027, 0.252, 0.3438], ["Si", 0.7515, 0.0011, 0.3448], ["Si", 0.4916, 0.7424, 0.3429], ["Si", 0.7528, 0.5019, 0.343], ["Si", 0.125, 0.125, 0.3005], ["Si", 0.375, 0.375, 0.3005], ["Si", 0.125, 0.625, 0.3005], ["Si", 0.375, 0.875, 0.3005], ["Si", 0.625, 0.125, 0.3005], ["Si", 0.875, 0.375, 0.3005], ["Si", 0.625, 0.625, 0.3005], ["Si", 0.875, 0.875, 0.3005], ["Si", 0.0, 0.0, 0.2576], ["Si", 0.25, 0.25, 0.2576], ["Si", 0.0, 0.5, 0.2576], ["Si", 0.25, 0.75, 0.2576], ["Si", 0.5, 0.0, 0.2576], ["Si", 0.75, 0.25, 0.2576], ["Si", 0.5, 0.5, 0.2576], ["Si", 0.75, 0.75, 0.2576], ["Si", 0.125, 0.375, 0.2146], ["Si", 0.375, 0.125, 0.2146], ["Si", 0.125, 0.875, 0.2146], ["Si", 0.375, 0.625, 0.2146], ["Si", 0.625, 0.375, 0.2146], ["Si", 0.875, 0.125, 0.2146], ["Si", 0.625, 0.875, 0.2146], ["Si", 0.875, 0.625, 0.2146], ["Si", 0.0, 0.25, 0.1717], ["Si", 0.25, 0.0, 0.1717], ["Si", 0.0, 0.75, 0.1717], ["Si", 0.25, 0.5, 0.1717], ["Si", 0.5, 0.25, 0.1717], ["Si", 0.75, 0.0, 0.1717], ["Si", 0.5, 0.75, 0.1717], ["Si", 0.75, 0.5, 0.1717], ["Si", 0.125, 0.125, 0.1288], ["Si", 0.375, 0.375, 0.1288], ["Si", 0.125, 0.625, 0.1288], ["Si", 0.375, 0.875, 0.1288], ["Si", 0.625, 0.125, 0.1288], ["Si", 0.875, 0.375, 0.1288], ["Si", 0.625, 0.625, 0.1288], ["Si", 0.875, 0.875, 0.1288], ["Si", 0.9982, 0.0023, 0.0849], ["Si", 0.2496, 0.2555, 0.0858], ["Si", 0.9949, 0.5036, 0.0854], ["Si", 0.2492, 0.7559, 0.0851], ["Si", 0.4959, 0.0011, 0.0853], ["Si", 0.7484, 0.2544, 0.0848], ["Si", 0.4962, 0.5007, 0.0848], ["Si", 0.7503, 0.7512, 0.0849], ["Si", 0.1276, 0.3866, 0.0438], ["Si", 0.3726, 0.1309, 0.0421], ["Si", 0.1271, 0.8837, 0.0405], ["Si", 0.3712, 0.6288, 0.0421], ["Si", 0.623, 0.3799, 0.0402], ["Si", 0.8764, 0.1319, 0.0417], ["Si", 0.6223, 0.8759, 0.0427], ["Si", 0.8736, 0.6282, 0.0394], ["Si", 0.0226, 0.2467, 0.0019], ["Si", 0.2291, 0.034, 0.997], ["Si", 0.0182, 0.7424, 0.9988], ["Si", 0.2246, 0.5317, 0.9979], ["Si", 0.5176, 0.2322, 0.9986], ["Si", 0.7295, 0.0215, 0.0024], ["Si", 0.5178, 0.7304, 0.0001], ["Si", 0.7275, 0.5225, 0.9962], ["Mg", 0.7472, 0.3241, 0.5402], ["O", 0.5455, 0.0498, 0.4672], ["Ta", 0.7054, 0.1059, 0.6284], ["Ta", 0.5648, 0.5449, 0.7536], ["O", 0.7535, 0.0193, 0.8699], ["Mg", 0.5228, 0.3682, 0.6599], ["O", 0.9881, 0.3111, 0.9576], ["O", 0.7652, 0.678, 0.5947], ["Mg", 0.0476, 0.6769, 0.6939], ["Mg", 0.2651, 0.6893, 0.7448], ["O", 0.7491, 0.816, 0.4657], ["Mg", 0.6005, 0.9138, 0.8563], ["O", 0.6795, 0.198, 0.7463], ["Mg", 0.6634, 0.4061, 0.9009], ["Mg", 0.8066, 0.5652, 0.6944], ["O", 0.9351, 0.4176, 0.6997], ["O", 0.8371, 0.632, 0.5112], ["O", 0.9956, 0.9543, 0.4782], ["Mg", 0.8408, 0.1361, 0.7712], ["O", 0.1659, 0.3079, 0.6961], ["O", 0.9645, 0.5913, 0.6317], ["O", 0.5255, 0.975, 0.6969], ["O", 0.8691, 0.738, 0.6973], ["O", 0.6324, 0.4913, 0.546], ["O", 0.0473, 0.0009, 0.5667], ["Mg", 0.6563, 0.6457, 0.5096], ["Mg", 0.2806, 0.2254, 0.8354], ["O", 0.5992, 0.4431, 0.8028], ["O", 0.9832, 0.7591, 0.5663], ["Mg", 0.1017, 0.1274, 0.7785], ["O", 0.5924, 0.2053, 0.6561], ["O", 0.1348, 0.1077, 0.4472], ["O", 0.7092, 0.2578, 0.482], ["O", 0.9708, 0.8105, 0.8683], ["Ta", 0.2296, 0.3608, 0.6384], ["O", 0.4692, 0.7689, 0.9537], ["O", 0.4456, 0.2845, 0.8411], ["O", 0.9551, 0.0757, 0.8142], ["Mg", 0.7766, 0.7829, 0.7504], ["O", 0.0592, 0.3119, 0.625], ["Mg", 0.3714, 0.7452, 0.5333], ["Ta", 0.0643, 0.3963, 0.7447], ["O", 0.2612, 0.3354, 0.5786], ["O", 0.7757, 0.249, 0.8173], ["O", 0.2399, 0.5316, 0.6408], ["O", 0.2547, 0.2494, 0.897], ["O", 0.5755, 0.9999, 0.6106], ["Mg", 0.3045, 0.2182, 0.5332], ["Mg", 0.4394, 0.0752, 0.6477], ["Mg", 0.8731, 0.0034, 0.5749], ["O", 0.6169, 0.703, 0.7315], ["Ta", 0.466, 0.4396, 0.5498], ["O", 0.2396, 0.7844, 0.8861], ["Mg", 0.3053, 0.2239, 0.7272], ["O", 0.7343, 0.4799, 0.7429], ["Mg", 0.7627, 0.3179, 0.7052], ["O", 0.2904, 0.0011, 0.9515], ["Mg", 0.5189, 0.2385, 0.4777], ["Mg", 0.0134, 0.2022, 0.6803], ["Ta", 0.5877, 0.0447, 0.7461], ["O", 0.2801, 0.9862, 0.6435], ["Mg", 0.3722, 0.3878, 0.9178], ["O", 0.7487, 0.244, 0.9028], ["O", 0.0722, 0.5355, 0.4653], ["O", 0.5094, 0.4981, 0.8952], ["O", 0.9882, 0.3032, 0.8721], ["Mg", 0.8784, 0.9123, 0.9145], ["O", 0.4249, 0.6032, 0.7885], ["O", 0.8305, 0.1653, 0.6709], ["O", 0.816, 0.6957, 0.8032], ["O", 0.1926, 0.2961, 0.779], ["O", 0.9766, 0.799, 0.9537], ["Mg", 0.0822, 0.4554, 0.8474], ["O", 0.1239, 0.1402, 0.9839], ["Ta", 0.1847, 0.921, 0.692], ["Mg", 0.3617, 0.6819, 0.6352], ["Mg", 0.3814, 0.8776, 0.9176], ["O", 0.5481, 0.7784, 0.5314], ["O", 0.7716, 0.1712, 0.579], ["O", 0.6225, 0.6282, 0.9834], ["O", 0.8793, 0.4161, 0.57], ["O", 0.4501, 0.1522, 0.7591], ["O", 0.3636, 0.2609, 0.6596], ["O", 0.1402, 0.5499, 0.7316], ["Mg", 0.1834, 0.583, 0.5068], ["Ta", 0.8506, 0.6722, 0.8596], ["O", 0.3855, 0.882, 0.4423], ["O", 0.4998, 0.0104, 0.8982], ["O", 0.4785, 0.7612, 0.8648], ["O", 0.7251, 0.7508, 0.8897], ["Ta", 0.3287, 0.7049, 0.8419], ["O", 0.7659, 0.4716, 0.9501], ["Mg", 0.5166, 0.7943, 0.6886], ["Mg", 0.4479, 0.4628, 0.8366], ["Mg", 0.0631, 0.3603, 0.5629], ["O", 0.2133, 0.058, 0.8241], ["Mg", 0.1809, 0.9019, 0.599], ["O", 0.7628, 0.9119, 0.5428], ["O", 0.623, 0.1256, 0.9873], ["O", 0.7658, 0.9774, 0.9557], ["Mg", 0.9047, 0.4174, 0.6348], ["O", 0.8132, 0.9475, 0.6321], ["O", 0.2403, 0.0409, 0.7345], ["Ta", 0.904, 0.5999, 0.5637], ["O", 0.7851, 0.5034, 0.8638], ["O", 0.719, 0.4479, 0.6547], ["Mg", 0.9105, 0.4219, 0.9156], ["O", 0.885, 0.3811, 0.4474], ["O", 0.1228, 0.6393, 0.982], ["O", 0.2488, 0.7389, 0.4839], ["O", 0.9787, 0.2201, 0.7428], ["O", 0.2874, 0.8038, 0.7965], ["Mg", 0.3793, 0.1329, 0.9174], ["O", 0.6258, 0.6233, 0.4461], ["O", 0.0948, 0.803, 0.6464], ["O", 0.2737, 0.7527, 0.5852], ["O", 0.9812, 0.4487, 0.7939], ["O", 0.5008, 0.4326, 0.4749], ["O", 0.9981, 0.5738, 0.8864], ["Mg", 0.8832, 0.818, 0.5087], ["O", 0.4782, 0.464, 0.609], ["Mg", 0.634, 0.5693, 0.6154], ["O", 0.1228, 0.8041, 0.7306], ["O", 0.3527, 0.5555, 0.5315], ["O", 0.5403, 0.7195, 0.6327], ["O", 0.0922, 0.2237, 0.5241], ["Mg", 0.0655, 0.9682, 0.85], ["O", 0.5448, 0.955, 0.795], ["Mg", 0.5794, 0.262, 0.8011], ["O", 0.9873, 0.0649, 0.8976], ["Mg", 0.872, 0.9761, 0.6906], ["Mg", 0.0905, 0.2081, 0.9174], ["Mg", 0.3364, 0.9822, 0.787], ["O", 0.3366, 0.7691, 0.6929], ["O", 0.4784, 0.2692, 0.539], ["O", 0.2622, 0.5416, 0.8478], ["Mg", 0.6337, 0.8297, 0.5878], ["O", 0.0426, 0.0215, 0.6843], ["O", 0.2694, 0.0362, 0.5298], ["Mg", 0.0855, 0.7155, 0.9113], ["Mg", 0.6332, 0.92, 0.5012], ["Mg", 0.1288, 0.6516, 0.604], ["O", 0.471, 0.2624, 0.9505], ["Ta", 0.1096, 0.0588, 0.5156], ["Mg", 0.655, 0.0897, 0.9208], ["O", 0.4856, 0.4571, 0.7127], ["O", 0.2763, 0.4765, 0.9557], ["Ta", 0.8627, 0.1649, 0.8635], ["O", 0.3213, 0.2459, 0.4714], ["Mg", 0.8988, 0.7712, 0.6319], ["Mg", 0.5686, 0.6644, 0.9127], ["O", 0.7641, 0.9699, 0.7421], ["O", 0.0812, 0.5404, 0.5559], ["Mg", 0.793, 0.4355, 0.8042]]}, "definitions": "The barrier for holes is the channel's valence edge less the insulator's, and that for electrons is the insulator's conduction edge less the channel's. By our own rule, the glass's valence edge passes over one filled level for every 20 anions, which in oxides usually puts it 0.2 to 0.7 eV under the highest, and with nitrogen can put it further. Its conduction edge passes over up to as many empty levels that are spread over fewer than ten atoms.", "run_times": ["r²SCAN and HSE06 on the channel's crystal in our DFT code (8 atoms): 26 s on 16 vCPUs (Intel Xeon).", "melt, quench and vibrations of the glass with PET-MAD, 6 runs (115 atoms): 1,229 to 3,295 s each on 4 vCPUs (AMD EPYC, Intel Xeon).", "r²SCAN relaxation of the glass in our DFT code, 6 runs (115 atoms): 214 to 335 s each on 16 vCPUs (AMD EPYC, Intel Xeon).", "levels of the glass in our DFT code, once with HSE06 and twice with dielectric-dependent PBE0, 6 runs (115 atoms): 270 to 458 s each on 16 vCPUs (AMD EPYC, Intel Xeon).", "melt and quench of the insulator on the channel with PET-MAD, 10 runs (242 atoms): 735 to 1,507 s each on 16 vCPUs (AMD EPYC, Intel Xeon).", "r²SCAN relaxation of the stack in our DFT code, 10 runs (242 atoms): 134 to 417 s each on 16 vCPUs (AMD EPYC, Intel Xeon)."]}